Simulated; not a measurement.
{"formula": "KNiF3", "space_group": "Pm-3m", "property": "relaxed structure and ground state", "method": {"name": "HSEsol", "program": "dft", "in_general": "The crystal is relaxed with density functional theory in a plane-wave PAW code, using HSEsol, a hybrid of PBEsol with a quarter of exact exchange at short range, with spin. DFT starts from a learned potential's guess (PET-MAD or PET-OMat) where that lies near the starting structure, and from the starting structure too where the guess goes far. A few collinear magnetic orders are tried wherever a moment survives, and the relaxation keeps the starting symmetry unless such an order lowers it. All this is at 0 K, for perfectly ordered crystals, without zero-point energy, spin–orbit coupling, a Hubbard U or long-range dispersion forces. Here r²SCAN relaxes each crystal first and searches its magnetic orders. HSEsol then relaxes it again on a coarser k-mesh, and its energy is corrected to the usual mesh by the change that r²SCAN shows between the two. In HSE06, where we tested it, that leaves an error of about 2 meV per atom in an insulator, and up to 20 in a metal. Where both functionals give a crystal no moments and a gap of over 0.15 eV, and r²SCAN shows that the coarser mesh displaces its structure, that is corrected in the same way.", "caveats": ["Elemental Ni's magnetic order and energy are in doubt, since its d orbitals have several states. In our tests in HSE06, a ferromagnet of lower symmetry lay 0.05 eV per atom below the cubic one that was compared.", "HSEsol keeps HSE06's screening length, which HSE06's authors chose partly by its agreement with 13 solids' measured band gaps, and this crystal may have been among them."]}, "notes": ["Elemental Ni's magnetic order and energy are in doubt, since its d orbitals have several states. In our tests in HSE06, a ferromagnet of lower symmetry lay 0.05 eV per atom below the cubic one that was compared."], "values": {"volume_Å3_per_atom": 12.5, "density_g_per_cm3": 4.11, "formation_energy_eV_per_atom": -2.69, "band_gap_eV": 5.99, "least_direct_gap_eV": 5.99, "magnetic_order": "antiferromagnetic", "net_spin_moment_μB_per_formula_unit": 0.0, "largest_atomic_spin_moment_μB": 1.73}, "structure": {"cell": {"a": 3.969}, "sites": [["K", "1a", 0, 0, 0], ["Ni", "1b", 0.5, 0.5, 0.5], ["F", "3c", 0, 0.5, 0.5]], "relaxed_in": "HSEsol", "starting_structure": "a measured one from the Crystallography Open Database", "before_relaxation": {"space_group": "Pm-3m", "cell": {"a": 4}, "sites": [["K", "1a", 0, 0, 0], ["Ni", "1b", 0.5, 0.5, 0.5], ["F", "3c", 0, 0.5, 0.5]]}}, "measured": ["Measured at an unlisted temperature: a = 4.000 Å (Wyckoff, The Structure of Crystals, second edition, 1931; COD 5910032). Cells that old were often given in kX units, and so may be 0.2% too short. The relaxed volume is 2.3% smaller."], "notes_on_the_results": {"notes": ["Relaxed KNiF₃: space group Pm-3m, 5 atoms in the primitive cell, 12.50 Å³ per atom, 4.11 g/cm³", "Neighbours: K has 12 F at 2.81 Å [KF₁₂ cuboctahedron]. Ni has 6 F at 1.98 Å [NiF₆ octahedron]. F has 2 Ni at 1.98 Å (180° apart) and 4 K at 2.81 Å. The shortest K–Ni distance is 3.44 Å, K–K 3.97 Å and Ni–Ni 3.97 Å.", "Formation energy: −2.690 eV per atom, from bcc K (space group Im-3m), ferromagnetic fcc Ni (space group Fm-3m) and F₂ molecules.", "Magnetism: antiferromagnetic, with no net moment. Spins are opposed in all of the Ni–Ni pairs at 3.97 Å and in none at 5.61 Å. The spins form alternating (111) layers, 2.3 Å apart. The pairs that F bridges at over 140° are Ni–F–Ni at 3.97 Å (180°), all opposed. The moments within atomic spheres, whose radii are about 0.4 of each atom's shortest bond and so grow with it, are Ni ±1.73 μB. r²SCAN searched the magnetic orders from five collinear starts, and its best with opposed spins was then relaxed in HSEsol, as were parallel spins. In HSEsol it lies 83 meV per Ni below them. In r²SCAN itself, the best order with opposed spins lies 113 meV per Ni below parallel spins.", "r²SCAN had relaxed the crystal to 12.88 Å³ per atom.", "Band gap (HSEsol): 5.99 eV, direct. That is in the zone of the magnetic cell, which is twice as large as the crystal's primitive cell and folds its bands. On this structure r²SCAN's gap is 3.27 eV, and its least direct gap is 3.29 eV."]}, "run_times": {"this_calculation": ["r²SCAN single point, 14 runs: from 3 s (5 atoms, 5×5×5 k-mesh, light settings) to 8 s (10 atoms, 54 k-points, spin-polarised, light settings) on 4 vCPUs, summing to 63 s.", "r²SCAN relaxation (5 atoms, 128 k-points, spin-polarised, 5 steps): 5 s on 4 vCPUs (AMD EPYC).", "HSEsol single point, 5 runs (spin-polarised): from 8 s (5 atoms, 54 k-points) to 19 s (10 atoms, 3×3×3 k-mesh) on 16 vCPUs, summing to 63 s.", "PBEsol+U single point, 2 runs (spin-polarised): 4 s (10 atoms, 3×3×3 k-mesh) and 5 s (5 atoms, 54 k-points) on 4 vCPUs.", "HSEsol relaxation, 2 runs (spin-polarised, 4 steps): 17 s (5 atoms, 54 k-points) and 54 s (10 atoms, 3×3×3 k-mesh) on 16 vCPUs.", "r²SCAN single point with band energies, 2 runs (10 atoms, 7×7×7 k-mesh, spin-polarised): 5 s (bands at 6 k-points) and 8 s (bands at 33 k-points) on 4 vCPUs (AMD EPYC).", "Together these used 42 vCPU-minutes."]}}